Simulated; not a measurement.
{"formula": "MgTiSiO5", "space_group": "Cc", "property": "Seebeck coefficient against doping and temperature", "of": {"carriers": "holes"}, "method": {"name": "Boltzmann equation at a constant relaxation time, on r²SCAN's bands with spin–orbit coupling", "program": "The DFT code and BoltzTraP2 26.3.1", "known_error": "In our only tests with gaps over 1 eV in r²SCAN, on three oxides and TiCoSb, whose gaps reach 2.2 eV, it fell short of all 14 measured coefficients, typically by a third."}, "notes": ["BoltzTraP2 interpolated the bands from 284 k-points that symmetry leaves distinct, and misses further points near the edges by about 1 meV.", "Each mass is that of one parabolic band with as many holes and the same conductivity or Seebeck coefficient.", "The values without an axis are for grains of all orientations side by side. In so low a symmetry the axes are the conductivity's principal ones, which are found anew at each doping and temperature.", "While one sign of carrier conducts, the coefficient depends on how the relaxation time changes with energy, and not on its length. The second set of values has scattering in proportion to the density of states, which in doped crystals missed measurements by more, nearly always falling short, and sometimes had the wrong sign.", "Doping only moves the Fermi level in the static crystal's bands, which is crude at 10²¹ per cm³. Phonon drag and polarons are left out, and whether the crystal can be so doped or so heated isn't calculated.", "The remaining notes are on the crystal's structure and ground state.", "In a wide-gap oxide of Ti, V, Nb, Ta, Mo or W, the gap in r²SCAN is typically 0 to 15% below the measured edge of absorption, by our tests."], "caution": "Some of these results are doubtful; see the notes after them.", "structure": {"cell": {"a": 6.817, "b": 8.139, "c": 7.076, "beta": 115.12}, "sites": [["Mg", "4a", 0, 0.1771, 0], ["Ti", "4a", 0.0668, 0.5108, 0.3018], ["Si", "4a", 0.0835, 0.1583, 0.5641], ["O", "4a", 0.0221, 0.2549, 0.7336], ["O", "4a", 0.0647, 0.4149, 0.0656], ["O", "4a", 0.1728, 0.2883, 0.4447], ["O", "4a", 0.2486, 0.0078, 0.681], ["O", "4a", 0.3795, 0.447, 0.901]], "relaxed_in": "r²SCAN", "starting_structure": "a calculated one from the Alexandria database"}, "values": {"net_doping_per_cm3": [1e+18, 1e+19, 1e+20, 1e+21], "seebeck_coefficient_microvolt_per_K": {"300 K": [772, 574, 376, 181], "600 K": [830, 632, 434, 236], "900 K": [858, 660, 461, 262]}, "seebeck_coefficient_with_scattering_by_density_of_states_microvolt_per_K": {"300 K": [736, 537, 341, 156], "600 K": [815, 617, 419, 224], "900 K": [850, 651, 453, 255]}, "seebeck_coefficient_by_axis_microvolt_per_K": {"best conducting": {"300 K": [767, 569, 371, 177], "600 K": [822, 624, 425, 226], "900 K": [846, 648, 449, 250]}, "second": {"300 K": [775, 577, 379, 183], "600 K": [845, 647, 448, 252], "900 K": [875, 677, 478, 280]}, "third": {"300 K": [788, 590, 392, 195], "600 K": [842, 644, 446, 247], "900 K": [874, 676, 477, 279]}}, "conductivity_over_relaxation_time_1e18_per_ohm_m_s": {"300 K": [0.0056, 0.056, 0.55, 5.2], "600 K": [0.0042, 0.042, 0.42, 4.0], "900 K": [0.0034, 0.034, 0.34, 3.3]}, "conductivity_over_relaxation_time_by_axis_1e18_per_ohm_m_s": {"best conducting": {"300 K": [0.011, 0.11, 1.1, 9.7], "600 K": [0.0076, 0.076, 0.76, 7.2], "900 K": [0.0059, 0.059, 0.58, 5.6]}, "second": {"300 K": [0.0034, 0.034, 0.34, 3.1], "600 K": [0.0028, 0.028, 0.27, 2.6], "900 K": [0.0024, 0.024, 0.24, 2.3]}, "third": {"300 K": [0.0027, 0.027, 0.27, 2.6], "600 K": [0.0023, 0.023, 0.23, 2.2], "900 K": [0.0019, 0.019, 0.19, 1.9]}}, "fermi_level_below_the_valence_band_top_eV": {"300 K": [-0.18, -0.12, -0.06, 0.01], "600 K": [-0.4, -0.28, -0.16, -0.04], "900 K": [-0.64, -0.47, -0.29, -0.1]}, "conductivity_mass_in_electron_masses": {"300 K": [5.0, 5.0, 5.1, 5.5], "600 K": [6.7, 6.7, 6.7, 7.0], "900 K": [8.3, 8.3, 8.3, 8.6]}, "seebeck_mass_in_electron_masses": {"300 K": [8.7, 8.7, 8.6, 8.1], "600 K": [6.8, 6.8, 6.8, 6.5], "900 K": [5.6, 5.6, 5.6, 5.4]}, "highest_power_factor_over_relaxation_time_1e10_W_per_m_K2_s": {"300 K": 17, "600 K": 22, "900 K": 22}, "doping_at_that_power_factor_per_cm3": {"300 K": 1e+21, "600 K": 1e+21, "900 K": 1e+21}, "seebeck_coefficient_at_that_power_factor_microvolt_per_K": {"300 K": 181, "600 K": 236, "900 K": 262}, "gap_of_these_bands_eV": 3.45}, "ground_state": {"method": "r²SCAN", "program": "dft", "energy_above_hull_meV_per_atom": 62, "magnetic_order": "none"}, "notes_on_the_results": {"notes": ["The holes are so heavy that they may hop rather than move in bands, which the calculation assumes.", "The bands have a gap of 3.45 eV, against a gap of 3.45 eV without spin–orbit coupling.", "Within 0.3 eV of their top, the valence bands have maxima at a point near k = (0.31, 0, −0.02) (2 valleys), at the zone-boundary point k = (0.5, 0.5, −0.5) (one valley, 0.10 eV lower), at the zone-boundary point k = (0, 0, 0.5) (one valley, 0.10 eV lower) and at a point near k = (0.5, 0, −0.02) (2 valleys, 0.21 eV lower). Here k is in the reciprocal axes of the conventional cell. Valleys with a barrier of under 15 meV between them count as one.", "The highest power factor is sought among the dopings of 10¹⁷ to 10²¹ per cm³ that give the coefficient the carriers' own sign, and leave the Fermi level within 0.5 eV of the gap. At 300, 600 and 900 K it is still rising at one of those limits.", "The remaining notes are on the crystal's structure and ground state.", "The crystal's relaxation moved far from the starting structure."]}, "run_times": {"this_property": ["r²SCAN+SOC single point with band energies, 2 runs (16 atoms, 63 k-points): 31 s (bands at 72 k-points) and 83 s (bands at 252 k-points) on 16 vCPUs (Intel Xeon).", "BoltzTraP2, band interpolation and Boltzmann transport (16 atoms, 30 bands, 284 irreducible k-points): 11 s on 4 vCPUs (Intel Xeon).", "BoltzTraP2, band interpolation and search for valleys (16 atoms, 30 bands, 284 irreducible k-points): 5 s on 4 vCPUs (Intel Xeon).", "Together these used 31 vCPU-minutes."]}}